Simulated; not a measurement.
{"formula": "Dy2ZnS4", "space_group": "Pnma", "property": "point defect", "of": {"defect": "S vacancy", "site": ["S", "8d", 0.1681, 0.5154, 0.2454]}, "method": {"name": "DD-RSH-CAM supercell at one k-point, with the atoms held where r²SCAN left them after a search in PBEsol, and corrected for its size", "program": "VASP 6.6.1, with our DFT code for the band gap and the permittivities, and pydefect 0.10.1 for the correction", "known_error": "Seven anion vacancies' levels were 0.2 eV from measured ones on average."}, "notes": ["The remaining notes are on the crystal's structure and ground state.", "Dy is calculated as trivalent, with its 4f electrons held in the core, so their moment and levels are left out. Its PAW file is pslibrary's, regenerated with an added f projector that was set by agreement with VASP.", "The gap in r²SCAN is usually too narrow, but the 4f levels that are left out, above all Pr's and Tb's, can really lie inside a wide gap, and make the real one narrower still."], "caution": "Some of these results are doubtful; see the notes after them.", "structure": {"cell": {"a": 13.49, "b": 7.879, "c": 6.301}, "sites": [["Dy", "4a", 0, 0, 0], ["Dy", "4c", 0.2336, 0.25, 0.4939], ["Zn", "4c", 0.4081, 0.25, 0.911], ["S", "4c", 0.069, 0.25, 0.7419], ["S", "4c", 0.4098, 0.25, 0.2731], ["S", "8d", 0.1681, 0.5154, 0.2454]], "relaxed_in": "r²SCAN", "starting_structure": "a calculated one from the Materials Project"}, "values": {"host_band_gap_eV": 3.85, "stable_charges": [2, 0], "further_charges_may_be_stable": true, "transition_levels": [{"charges": "+2/0", "above_valence_band_eV": 2.52, "below_conduction_band_eV": 1.33}]}, "ground_state": {"method": "r²SCAN", "program": "our DFT code", "energy_above_hull_meV_per_atom": 19, "magnetic_order_without_4f_moments": "none"}, "notes_on_the_results": {"notes": ["Charges from +2 to 0 were calculated, in a supercell of 56 atoms whose images lie 10.1 Å apart. There, at one mean-value k-point, away from Γ, VASP relaxed eight defect structures with PBEsol, and then, with r²SCAN, the best at each charge that the defect held. A relaxation stops, often at its first step in the second functional, once it is predicted to gain under 4 meV more in the first or 8 meV in the second, and that gain is counted. One that runs out of steps may have up to 50 meV left. The size correction (after Kumagai and Oba) uses a static permittivity of 12.2 to 14.8 by axis. Of three sites it is on the one that is lowest at a charge of +2, by 0.17 and 0.66 eV in PBEsol. Its other charges were started only there, and on another site its levels may differ.", "VASP then ran DD-RSH-CAM on three of the defect's structures and on the perfect cell, with the atoms held. Those are the states that were stable in r²SCAN or might become so, and the hybrid hasn't tested any other charge. The valence-band top is the perfect cell's highest level, moved by r²SCAN's step from its k-point to the true top, and the gap of 3.9 eV is DD-RSH-CAM's by our DFT code. The 4f electrons of Dy are held in the core, so any band edge, level or trapping that they would bring is left out. DD-RSH-CAM's share of exact exchange falls from 100% at short range to 18% at long range, which is the inverse of the crystal's electronic permittivity, and is half way between at 0.4 Å.", "As the Fermi level rises through the gap, the defect's charge goes from +2 to 0. (+2/0) lies 2.52 eV above the valence-band top and 1.33 eV below the conduction-band bottom. It takes more than one electron at once (negative U), and there the charge +1 lies 0.15 eV higher. No negative state was found to be stable in the gap.", "Counting from the valence-band top, the study from r²SCAN's energies, in HSE06's gap of 3.3 eV, has (+2/0) at 1.99 eV. That puts (+2/0) 1.33 eV below HSE06's conduction-band bottom.", "At a charge of +2, its nearest Zn (at first 2.36 Å away) moves about 0.7 Å outwards, and its 3 nearest Dy (at first 2.76 Å away) move about 0.35 Å outwards. At a charge of 0, its nearest Zn (at first 2.36 Å away) moves about 0.75 Å inwards, and its 3 nearest Dy (at first 2.76 Å away) move about 0.05 Å outwards.", "No run was made at a negative charge, since the search stops where PBEsol shows no level of the defect's own for more electrons, so such a state isn't ruled out.", "The remaining notes are on the crystal's structure and ground state.", "Learned potentials relaxed some other structures of this formula and put them higher, and DFT didn't calculate them, so one may still be lower."]}, "run_times": {"this_property": ["Our DFT code, r²SCAN DFPT permittivity and Born charges with their ground state (28 atoms, 24 k-points, 192-point k-mesh for the field's response in a reduced basis): 10 min on 16 vCPUs (Intel Xeon).", "Our DFT code, RPA@r²SCAN dielectric matrix at one q-point with its ground state (28 atoms, 2 k-points, 2,794 empty bands, 100 eV screening cutoff): 3.7 min on 16 vCPUs (AMD EPYC).", "Our DFT code, DD-RSH-CAM single point (28 atoms, 18 k-points): 2.8 min on 32 vCPUs (Intel Xeon).", "Our DFT code, r²SCAN single point (28 atoms, 18 k-points): 33 s on 4 vCPUs (Intel Xeon).", "Our DFT code, HSE06 single point (28 atoms, 18 k-points): 2.7 min on 32 vCPUs (Intel Xeon).", "Our DFT code, r²SCAN single point with band energies (28 atoms, 32 k-points, bands at 4 k-points): 10 s on 16 vCPUs (AMD EPYC).", "Our DFT code, r²SCAN DFPT Γ-point phonons, permittivity and Born charges with their ground state (28 atoms, 24 k-points, 192-point k-mesh for the field's response in a reduced basis): 13 min on 16 vCPUs (AMD EPYC).", "pydefect, finite-size charge corrections, 10 runs: 2 to 3 s each on 4 vCPUs (AMD EPYC), summing to 25 s.", "Its runs, timed or not, include those on the perfect crystal, and the semilocal search for the defect's structures."]}}